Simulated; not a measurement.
{"formula": "SbAsTe3", "space_group": "Pnma", "property": "Mössbauer parameters", "of": {"nucleus": "121Sb"}, "method": {"name": "r²SCAN+rVV10", "program": "dft", "known_error": "In our tests its isomer shifts missed 16 measured ones by 0.5 mm/s on average, and its quadrupole couplings missed 83 measured ones of various elements, three of them Sb's, by 10% in the median."}, "notes": ["The parameters are for atoms at rest. Velocities are for the γ ray of 37.13 keV. The coupling is eQVzz, for the ground level's tabulated quadrupole moment Q of −543 mb (Stone, IAEA, INDC(NDS)-0833, 2021).", "The isomer shift is against InSb, from the density at the nucleus by a straight line that is fitted to the measured shifts of 16 sites. In our tests that line put InSb itself at +0.47 mm/s, and not at zero. How well it ranks similar crystals hasn't been tested.", "Spin–orbit coupling is left out, which can move the gradients at and beside Sb and Te. In our tests it moved some heavy elements' by next to nothing, and Bi's in Bi₂Se₃ by over half.", "The remaining notes are on the crystal's structure and ground state.", "Without spin–orbit coupling, a narrow gap in r²SCAN+rVV10 of a compound of Sb, Te, Hg or Tl can be too wide as well as too narrow.", "With spin–orbit coupling a gap in r²SCAN+rVV10 is usually too narrow, so it needn't be nearer the real one than the gap without."], "caution": "The crystal's structure or ground state is in some doubt; see the notes after the results.", "values": {"sites": {"Sb": {"isomer_shift_mm_per_s": -4.94, "quadrupole_coupling_mm_per_s": 6.89, "Vzz_1e21_V_per_m2": -15.7, "asymmetry": 0.31, "Vzz_axis": "at 31° to its shortest bond (to Te)"}}}, "structure": {"cell": {"a": 10.208, "b": 4.133, "c": 15}, "sites": [["Sb", "4c", 0.0382, 0.25, 0.1331], ["As", "4c", 0.1446, 0.25, 0.5488], ["Te", "4c", 0.0082, 0.25, 0.3818], ["Te", "4c", 0.1729, 0.25, 0.9683], ["Te", "4c", 0.2939, 0.25, 0.7107]], "relaxed_in": "r²SCAN+rVV10", "starting_structure": "a calculated one from the Alexandria database"}, "ground_state": {"method": "r²SCAN+rVV10", "program": "dft", "energy_above_hull_meV_per_atom": 11, "magnetic_order": "none"}, "notes_on_the_results": {"notes": ["By Löwdin's projections, Sb's valence shell holds 1.89 s and 2.81 p electrons, of which the p orbital along the axis of Vzz holds 1.03 electrons, and the two across it 0.89 each on average. These counts move charge from anions to cations, so they compare only between sites with like neighbours, and to about 0.03 electron. In our tests an imbalance of under 0.2 electron followed the gradient poorly. In a few test crystals an s electron was worth about −19 mm/s of shift, and a p electron +1.", "The remaining notes are on the crystal's structure and ground state.", "The ground state's band edges weren't searched for again with spin–orbit coupling, so its gap with that may be too wide."]}, "run_times": {"this_property": ["r²SCAN+rVV10 single point with electric field gradients (20 atoms, 60 k-points): 18 s on 16 vCPUs (AMD EPYC).", "r²SCAN+rVV10 single point (20 atoms, 60 k-points): 28 s on 16 vCPUs (AMD EPYC).", "Together these used 12 vCPU-minutes."]}}